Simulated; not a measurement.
{"formula": "MgCrTi(PO4)3", "space_group": "R3c", "property": "electronic permittivity and Born charges", "method": {"name": "HSE06 perturbation theory, with the ions held, on the structure from r²SCAN+U (U = 1 eV on Cr and 1.4 eV on Ti), in its magnetic order", "program": "dft", "known_error": "In our tests of HSE06 on 15 magnetic insulators, beside four in which it gave no value or didn't finish, the electronic permittivity was typically 6% from the measured one, and no crystal's mean error was much over 10%, except in two compounds of Eu, whose values were 20 and 51% too high."}, "notes": ["The indices and the reflectance, at normal incidence, hold well below the gap and above the vibrations, and the polarisability is by Clausius and Mossotti's relation. A single permittivity is a mean over directions, and the single index and the reflectance follow from the mean electronic permittivity. The principal indices are listed lowest first, and the birefringence is their spread.", "Tensors have x along a and y in the plane of a and b, and a Born tensor is that of the atom at its site's listed position, with a row for each direction of the field. An element's sites are numbered in the structure's order.", "The structure's stability wasn't tested in HSE06.", "The remaining notes are on the crystal's structure and ground state.", "In our tests on oxides, the gap in r²SCAN with a U missed measured ones by 0.5 eV on average, and was about as often too wide as too narrow.", "r²SCAN+U can choose the wrong magnetic order, or give one to a crystal that really has none."], "caution": "The crystal's structure or ground state is in some doubt; see the notes after the results.", "structure": {"cell": {"a": 8.514, "c": 20.47}, "sites": [["Mg", "6a", 0, 0, 0.0003], ["Cr", "6a", 0, 0, 0.1398], ["Ti", "6a", 0, 0, 0.3549], ["P", "18b", 0.0002, 0.294, 0.2477], ["O", "18b", 0.0056, 0.1928, 0.3095], ["O", "18b", 0.0202, 0.1832, 0.924], ["O", "18b", 0.142, 0.4681, 0.8538], ["O", "18b", 0.1667, 0.4849, 0.2411]], "relaxed_in": "r²SCAN+U (U = 1 eV on Cr and 1.4 eV on Ti)", "starting_structure": "a calculated one from the Materials Project"}, "values": {"electronic_permittivity": 3.13, "refractive_index": 1.77, "principal_refractive_indices": [1.765, 1.77, 1.77], "birefringence": 0.005, "reflectance_below_the_gap": 0.077, "electronic_polarisability_Å3_per_formula_unit": 21.2, "electronic_permittivity_tensor": [[3.13, 0, 0], [0, 3.13, 0], [0, 0, 3.12]], "born_charges_e": [{"site": "Mg", "mean": 2.35, "tensor": [[2.12, 0.14, 0], [-0.14, 2.12, 0], [0, 0, 2.83]]}, {"site": "Cr", "mean": 3.55, "tensor": [[3.52, 0.13, 0], [-0.13, 3.52, 0], [0, 0, 3.61]]}, {"site": "Ti", "mean": 5.44, "tensor": [[5.55, -0.27, 0], [0.27, 5.55, 0], [0, 0, 5.2]]}, {"site": "P", "mean": 4.23, "tensor": [[4.39, -0.3, 0.06], [-0.32, 4.52, -0.61], [0.95, 0.11, 3.79]]}, {"site": "O1", "mean": -2.17, "tensor": [[-1.58, 1.04, -0.94], [0.9, -2.62, 1.5], [-0.86, 1.28, -2.29]]}, {"site": "O2", "mean": -2.13, "tensor": [[-1.42, 0.71, 0.09], [0.92, -3.19, -0.42], [0.38, -0.76, -1.78]]}, {"site": "O3", "mean": -1.79, "tensor": [[-1.33, -0.56, 0.51], [-0.48, -1.98, 0.85], [0.59, 0.78, -2.07]]}, {"site": "O4", "mean": -1.92, "tensor": [[-1.38, -0.68, -0.07], [-0.82, -2.87, -0.12], [-0.33, -0.48, -1.51]]}]}, "ground_state": {"method": "r²SCAN+U", "program": "dft", "energy_above_hull_meV_per_atom": 4, "magnetic_order": "ferromagnetic", "kind_of_order_is_decided_in_this_method": false}, "notes_on_the_results": {"notes": ["The remaining notes are on the crystal's structure and ground state.", "The magnetic order is undecided, since the lowest states are too close to rank with confidence."]}, "run_times": {"this_property": ["HSE06 single point (36 atoms, 16 k-points, spin-polarised): 86 s on 16 vCPUs (Intel Xeon).", "HSE06 DFPT permittivity and Born charges with their ground state (36 atoms, 16 k-points, further k-points of its own for the field's response, spin-polarised): 12 min on 32 vCPUs (Intel Xeon).", "Together these used 6.7 vCPU-hours."]}}